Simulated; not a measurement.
{"material": "amorphous Mg₁O₀.₈₆N₀.₁ on SiGe", "family": "amorphous insulators on silicon, germanium and other cubic channels", "design": {"channel": "SiGe", "host": "Mg", "guest": null, "share": 0.2, "nitrogen": 0.1}, "what": "one periodic stack of amorphous Mg₁O₀.₈₆N₀.₁ and SiGe(001), with two interfaces", "formula": "Mg81Ge44N10O82Si44", "method": "A stack is periodic, with two abrupt interfaces on SiGe(001), and has no native oxide, interlayer, hydrogen or fixed charge. The insulator has just enough extra anions to take the electrons of the faces' cut bonds. The channel is an unstrained, ordered cell of eight atoms, and not a random alloy. The insulator was melted and quenched between the faces by the learned potential PET-MAD, with every mass set to 25 u, under restraints that keep the channel whole, its back bonds free of anions, the anions apart and the film unpolarised. Then r²SCAN relaxed it for up to about eight steps at one k-point, with the channel's inner planes held, and lined up the two sides by the potentials at their atoms. The insulator's edges are medians over 6 cells of the glass alone, which PET-MAD quenched and r²SCAN relaxed. They are from PBE0 with 1/ε∞ of exact exchange, in one snapshot of PET-MAD's zero-point and 300 K vibrations. The channel's edges are HSE06's at r²SCAN's lattice, with the valence edge raised as spin–orbit coupling raises r²SCAN's. The code is our DFT code, but for the channel's lattice and spin–orbit shift and the glass's ε∞, which are VASP's.", "check_against_measurements": {"summary": "This method failed its check, against internal photoemission from one group on 12 channels and photoemission from seven groups on silicon. Between channels, a change in the insulator's conduction edge over the channel's valence edge was 0.68 eV off (root mean square), where 0.5 was allowed and predicting no change gives 0.70. A change of insulator was 0.69 eV off for electrons, against 0.64, and 0.87 for holes, against 0.92. Without silica, both were about twice as far off as predicting no change. Against internal photoemission, the conduction edges of insulators other than silica lay 0.5 eV too low on silicon, on average, and 0.5 eV too high on germanium. Barriers for holes were 0.7 eV too high on average, and Al₂O₃'s and HfO₂'s on silicon 0.9 to 2.3 eV too high. Nine of the alloy channels weren't compared, SiGe among them. The channel's gap, which the barrier for electrons subtracts, is unchecked, as are the density, the permittivity and the bonds.", "properties": {}}, "caveats": ["The potential feels no long-range field, and it sets where the ions near the interface end up, and so the interface's dipole. Melting eight pairs again in r²SCAN moved their mean barriers by up to 0.7 eV, and the standard errors leave that out.", "A stack has a gap if r²SCAN gives it over 0.3 eV at its one k-point. The others are averaged in, and the mean is unsound if they are the majority.", "By our own rule, a cell is partly crystallised if its cations' strongest Bragg peak is over half a perfect crystal's. Glassy ones have 0.15 to 0.4 of it, and some lie between.", "The hybrid's gaps of these glasses can miss those of real films by about 2 eV either way. Silica's is 9.9 eV against a measured 8.9 (Afanas'ev and Stesmans, 2000)."], "this_stack": {"electron_barrier_ev": 1.582, "hole_barrier_ev": 1.722, "r2scan_gap_at_one_k_point_ev": 0.085}, "mean_of_all_stacks": {"electron_barrier_ev": 1.463, "hole_barrier_ev": 1.841, "percent_with_a_gap": 70.0}, "partly_crystallised": false, "strongest_bragg_peak_of_the_cations": 0.126, "mean_atom_of_the_channel_faces": {"bonds_to_insulator_anions": 1.875, "bonds_to_insulator_cations": 0.188, "bonds_along_the_face": 0.125, "share_with_under_four_bonds": 0.0}, "largest_force_left_ev_angstrom": 0.267, "quench_ps": 13.8, "structure_from_learned_potential": {"lattice_angstrom": [[11.106, 0.0, 0.0], [0.0, 11.106, 0.0], [0.0, 0.0, 33.272]], "sites_fractional": [["Si", 0.0377, 0.0108, 0.4104], ["Ge", 0.2235, 0.2241, 0.4297], ["Si", 0.9929, 0.4793, 0.4242], ["Ge", 0.2707, 0.7862, 0.4185], ["Si", 0.4737, 0.0059, 0.4186], ["Ge", 0.8053, 0.2706, 0.4175], ["Si", 0.5503, 0.5152, 0.4221], ["Ge", 0.7565, 0.7423, 0.4204], ["Si", 0.1239, 0.3692, 0.3812], ["Ge", 0.3695, 0.1388, 0.3762], ["Si", 0.1379, 0.8763, 0.3696], ["Ge", 0.3951, 0.6248, 0.3828], ["Si", 0.6373, 0.3697, 0.3787], ["Ge", 0.9028, 0.1311, 0.3713], ["Si", 0.6219, 0.8847, 0.3817], ["Ge", 0.8952, 0.6236, 0.3782], ["Si", 0.0151, 0.2604, 0.3317], ["Ge", 0.2559, 0.0101, 0.3317], ["Si", 0.0066, 0.7503, 0.3335], ["Ge", 0.2511, 0.502, 0.3394], ["Si", 0.5066, 0.2533, 0.3357], ["Ge", 0.7508, 0.0054, 0.3369], ["Si", 0.508, 0.7545, 0.3368], ["Ge", 0.7537, 0.504, 0.3358], ["Si", 0.1223, 0.125, 0.2921], ["Ge", 0.3778, 0.375, 0.2921], ["Si", 0.1223, 0.625, 0.2921], ["Ge", 0.3778, 0.875, 0.2921], ["Si", 0.6223, 0.125, 0.2921], ["Ge", 0.8778, 0.375, 0.2921], ["Si", 0.6223, 0.625, 0.2921], ["Ge", 0.8778, 0.875, 0.2921], ["Si", 0.0027, 0.0, 0.2503], ["Ge", 0.2472, 0.25, 0.2503], ["Si", 0.0027, 0.5, 0.2503], ["Ge", 0.2472, 0.75, 0.2503], ["Si", 0.5027, 0.0, 0.2503], ["Ge", 0.7472, 0.25, 0.2503], ["Si", 0.5027, 0.5, 0.2503], ["Ge", 0.7472, 0.75, 0.2503], ["Si", 0.1223, 0.375, 0.2086], ["Ge", 0.3778, 0.125, 0.2086], ["Si", 0.1223, 0.875, 0.2086], ["Ge", 0.3778, 0.625, 0.2086], ["Si", 0.6223, 0.375, 0.2086], ["Ge", 0.8778, 0.125, 0.2086], ["Si", 0.6223, 0.875, 0.2086], ["Ge", 0.8778, 0.625, 0.2086], ["Si", 0.0027, 0.25, 0.1669], ["Ge", 0.2472, 0.0, 0.1669], ["Si", 0.0027, 0.75, 0.1669], ["Ge", 0.2472, 0.5, 0.1669], ["Si", 0.5027, 0.25, 0.1669], ["Ge", 0.7472, 0.0, 0.1669], ["Si", 0.5027, 0.75, 0.1669], ["Ge", 0.7472, 0.5, 0.1669], ["Si", 0.1223, 0.125, 0.1252], ["Ge", 0.3778, 0.375, 0.1252], ["Si", 0.1223, 0.625, 0.1252], ["Ge", 0.3778, 0.875, 0.1252], ["Si", 0.6223, 0.125, 0.1252], ["Ge", 0.8778, 0.375, 0.1252], ["Si", 0.6223, 0.625, 0.1252], ["Ge", 0.8778, 0.875, 0.1252], ["Si", 0.9986, 0.9992, 0.085], ["Ge", 0.2466, 0.2499, 0.0835], ["Si", 0.0032, 0.4978, 0.0838], ["Ge", 0.2534, 0.7476, 0.0829], ["Si", 0.4996, 0.9977, 0.0843], ["Ge", 0.7463, 0.2569, 0.0844], ["Si", 0.5039, 0.5022, 0.0815], ["Ge", 0.7441, 0.757, 0.0839], ["Si", 0.1223, 0.3724, 0.0416], ["Ge", 0.3756, 0.1207, 0.0428], ["Si", 0.1181, 0.8721, 0.0453], ["Ge", 0.3872, 0.6319, 0.0383], ["Si", 0.6316, 0.383, 0.0392], ["Ge", 0.8711, 0.1243, 0.0454], ["Si", 0.6188, 0.8816, 0.0409], ["Ge", 0.8799, 0.632, 0.0464], ["Si", 0.0077, 0.2295, 0.0039], ["Ge", 0.2188, 0.0125, 0.0019], ["Si", 0.0278, 0.7217, 0.0047], ["Ge", 0.2343, 0.5174, 0.0011], ["Si", 0.5252, 0.2271, 0.0063], ["Ge", 0.6935, 0.0616, 0.0062], ["Si", 0.5307, 0.7426, 0.9945], ["Ge", 0.7524, 0.5336, 0.9977], ["N", 0.4725, 0.8196, 0.6787], ["O", 0.1284, 0.8911, 0.5957], ["Mg", 0.4926, 0.5926, 0.5073], ["Mg", 0.3164, 0.4851, 0.6689], ["O", 0.7481, 0.0811, 0.8731], ["O", 0.9913, 0.8688, 0.7542], ["Mg", 0.088, 0.3321, 0.6721], ["O", 0.7683, 0.1877, 0.6705], ["Mg", 0.9963, 0.4017, 0.503], ["O", 0.1197, 0.4142, 0.721], ["O", 0.752, 0.5486, 0.624], ["Mg", 0.3626, 0.5137, 0.5817], ["Mg", 0.2776, 0.189, 0.5311], ["O", 0.4816, 0.0983, 0.8199], ["O", 0.4805, 0.8162, 0.9574], ["Mg", 0.885, 0.2146, 0.8384], ["Mg", 0.0566, 0.0104, 0.6324], ["O", 0.8079, 0.804, 0.5758], ["Mg", 0.0024, 0.1123, 0.5549], ["O", 0.9457, 0.0548, 0.8192], ["O", 0.6395, 0.3419, 0.7367], ["O", 0.019, 0.2984, 0.8108], ["Mg", 0.9947, 0.6143, 0.9285], ["N", 0.7322, 0.3192, 0.8315], ["Mg", 0.1356, 0.2761, 0.8593], ["Mg", 0.2739, 0.9784, 0.5864], ["Mg", 0.7408, 0.9707, 0.5939], ["Mg", 0.7326, 0.8155, 0.5197], ["Mg", 0.2765, 0.3944, 0.749], ["Mg", 0.8203, 0.1673, 0.9206], ["O", 0.3295, 0.022, 0.5304], ["Mg", 0.7999, 0.4062, 0.5899], ["Mg", 0.629, 0.1856, 0.6388], ["Mg", 0.2446, 0.9668, 0.4811], ["O", 0.3449, 0.2364, 0.7328], ["O", 0.6551, 0.9651, 0.5271], ["Mg", 0.8629, 0.8964, 0.9424], ["Mg", 0.8739, 0.7875, 0.6393], ["Mg", 0.4701, 0.9839, 0.6416], ["Mg", 0.0833, 0.1218, 0.9211], ["Mg", 0.3498, 0.4465, 0.8376], ["Mg", 0.8361, 0.4893, 0.8341], ["Mg", 0.0065, 0.025, 0.7134], ["O", 0.9514, 0.5122, 0.8816], ["O", 0.3445, 0.5562, 0.7246], ["O", 0.5477, 0.0953, 0.6879], ["Mg", 0.7312, 0.017, 0.6947], ["O", 0.8919, 0.6576, 0.69], ["O", 0.9499, 0.2339, 0.5176], ["O", 0.7637, 0.8439, 0.8996], ["N", 0.8402, 0.473, 0.5348], ["O", 0.754, 0.0306, 0.9566], ["O", 0.6558, 0.6429, 0.7378], ["O", 0.5025, 0.4615, 0.465], ["Mg", 0.4789, 0.2778, 0.4739], ["Mg", 0.2597, 0.7599, 0.8536], ["O", 0.6667, 0.9041, 0.7379], ["Mg", 0.15, 0.7357, 0.6216], ["Mg", 0.5932, 0.4698, 0.6331], ["Mg", 0.9111, 0.1959, 0.6399], ["Mg", 0.1683, 0.6406, 0.5006], ["Mg", 0.9777, 0.5851, 0.5573], ["O", 0.1598, 0.0557, 0.7468], ["O", 0.0735, 0.5281, 0.4622], ["O", 0.1592, 0.7461, 0.8065], ["O", 0.9026, 0.0618, 0.6002], ["N", 0.3719, 0.3284, 0.5629], ["O", 0.6549, 0.6125, 0.4377], ["N", 0.2908, 0.2749, 0.4764], ["O", 0.9972, 0.66, 0.6118], ["Mg", 0.2753, 0.4169, 0.5148], ["Mg", 0.5018, 0.2616, 0.7081], ["O", 0.2355, 0.1856, 0.9045], ["O", 0.65, 0.326, 0.605], ["Mg", 0.9141, 0.544, 0.646], ["Mg", 0.6381, 0.4105, 0.8778], ["Mg", 0.1901, 0.8842, 0.7622], ["Mg", 0.0426, 0.4276, 0.7729], ["Mg", 0.7177, 0.7412, 0.8572], ["Mg", 0.2714, 0.5731, 0.9084], ["O", 0.2376, 0.9427, 0.9548], ["Mg", 0.0828, 0.1373, 0.7932], ["O", 0.1875, 0.7927, 0.4659], ["Mg", 0.3365, 0.1146, 0.778], ["O", 0.941, 0.9434, 0.4393], ["N", 0.8794, 0.3955, 0.4466], ["O", 0.8218, 0.8236, 0.8158], ["O", 0.2345, 0.171, 0.8222], ["N", 0.1287, 0.0895, 0.4443], ["Mg", 0.5442, 0.2611, 0.5644], ["O", 0.3364, 0.9133, 0.8672], ["O", 0.2931, 0.6419, 0.6377], ["Mg", 0.4438, 0.7369, 0.623], ["O", 0.9681, 0.2332, 0.8924], ["Mg", 0.7659, 0.5775, 0.4907], ["O", 0.9937, 0.9711, 0.5188], ["Mg", 0.2942, 0.2349, 0.612], ["N", 0.1136, 0.6145, 0.9848], ["Mg", 0.3343, 0.7188, 0.6952], ["O", 0.8458, 0.5264, 0.9559], ["O", 0.8495, 0.0852, 0.7369], ["O", 0.7889, 0.1688, 0.4602], ["O", 0.3005, 0.4727, 0.9557], ["O", 0.4577, 0.2672, 0.9663], ["Mg", 0.391, 0.9306, 0.9235], ["Mg", 0.9785, 0.7454, 0.7966], ["Mg", 0.6736, 0.7807, 0.7774], ["O", 0.3712, 0.9362, 0.7672], ["Mg", 0.2331, 0.128, 0.6954], ["O", 0.5169, 0.5929, 0.5981], ["Mg", 0.8865, 0.3857, 0.9203], ["O", 0.9544, 0.3736, 0.6254], ["O", 0.3727, 0.9104, 0.4391], ["Mg", 0.1038, 0.3553, 0.5882], ["Mg", 0.2167, 0.6274, 0.7638], ["Mg", 0.4934, 0.944, 0.7243], ["Mg", 0.9517, 0.0959, 0.4778], ["Mg", 0.6504, 0.975, 0.9076], ["O", 0.5191, 0.0977, 0.4533], ["O", 0.4804, 0.4811, 0.7942], ["Mg", 0.6216, 0.3818, 0.7915], ["O", 0.1152, 0.4645, 0.5427], ["O", 0.5012, 0.0628, 0.9095], ["O", 0.2067, 0.4798, 0.7974], ["Mg", 0.5513, 0.2292, 0.9195], ["Mg", 0.6313, 0.1636, 0.8388], ["O", 0.7117, 0.3082, 0.9209], ["O", 0.6347, 0.6428, 0.9856], ["Mg", 0.8257, 0.593, 0.7388], ["O", 0.0314, 0.7187, 0.5253], ["O", 0.42, 0.881, 0.5932], ["O", 0.2189, 0.3797, 0.6351], ["N", 0.9315, 0.5679, 0.7879], ["Mg", 0.8603, 0.963, 0.7772], ["O", 0.1059, 0.1275, 0.986], ["O", 0.82, 0.7492, 0.4711], ["Mg", 0.9913, 0.8261, 0.4798], ["O", 0.6786, 0.5697, 0.8544], ["O", 0.6165, 0.2506, 0.5119], ["O", 0.7311, 0.8892, 0.6521], ["O", 0.5694, 0.7858, 0.824], ["Mg", 0.6568, 0.0922, 0.4884], ["O", 0.4685, 0.3428, 0.8818], ["Mg", 0.4551, 0.9205, 0.8196], ["O", 0.6394, 0.6661, 0.5229], ["Mg", 0.5183, 0.6195, 0.8312], ["Mg", 0.4973, 0.9764, 0.5521], ["O", 0.1429, 0.6964, 0.8977], ["O", 0.9264, 0.2743, 0.9679], ["O", 0.2132, 0.4289, 0.8781], ["O", 0.9989, 0.8872, 0.6685], ["O", 0.3685, 0.6186, 0.8614], ["Mg", 0.1119, 0.8495, 0.9254], ["O", 0.5757, 0.0786, 0.597], ["O", 0.1541, 0.1803, 0.5758], ["O", 0.9722, 0.7805, 0.9632], ["Mg", 0.8754, 0.9552, 0.8613], ["Mg", 0.3228, 0.33, 0.9206], ["Mg", 0.6883, 0.644, 0.579], ["O", 0.3145, 0.0805, 0.6403], ["Mg", 0.6469, 0.7786, 0.6921], ["Mg", 0.9874, 0.8487, 0.5617], ["Mg", 0.0974, 0.5349, 0.8461], ["N", 0.0628, 0.1542, 0.6717], ["O", 0.4852, 0.4185, 0.6766], ["O", 0.3278, 0.5835, 0.5245], ["Mg", 0.7869, 0.3064, 0.5046], ["O", 0.1875, 0.7501, 0.7222], ["Mg", 0.522, 0.5181, 0.731], ["Mg", 0.0198, 0.7662, 0.7084], ["O", 0.9922, 0.9709, 0.9107], ["Mg", 0.7735, 0.2355, 0.7254], ["Mg", 0.3483, 0.1075, 0.8641]]}, "structure_after_r2scan": {"lattice_angstrom": [[11.106, 0.0, 0.0], [0.0, 11.106, 0.0], [0.0, 0.0, 33.272]], "sites_fractional": [["Si", 0.0263, 0.0041, 0.409], ["Ge", 0.2084, 0.2192, 0.4289], ["Si", 0.9909, 0.4724, 0.422], ["Ge", 0.2628, 0.7839, 0.4166], ["Si", 0.4629, 0.0069, 0.4151], ["Ge", 0.7936, 0.2624, 0.4152], ["Si", 0.5348, 0.5095, 0.4245], ["Ge", 0.7401, 0.7339, 0.4201], ["Si", 0.1234, 0.3662, 0.3777], ["Ge", 0.3586, 0.1394, 0.3728], ["Si", 0.1301, 0.8718, 0.3683], ["Ge", 0.3874, 0.6221, 0.3833], ["Si", 0.6272, 0.368, 0.3791], ["Ge", 0.8932, 0.1251, 0.3699], ["Si", 0.6156, 0.8822, 0.3805], ["Ge", 0.887, 0.6213, 0.3782], ["Si", 0.0092, 0.2553, 0.3316], ["Ge", 0.2492, 0.0045, 0.3308], ["Si", 0.0007, 0.7454, 0.3331], ["Ge", 0.2504, 0.5003, 0.3382], ["Si", 0.5028, 0.252, 0.3349], ["Ge", 0.7461, 0.9998, 0.3356], ["Si", 0.5025, 0.7508, 0.337], ["Ge", 0.7486, 0.4992, 0.3362], ["Si", 0.1223, 0.125, 0.2921], ["Ge", 0.3778, 0.375, 0.2921], ["Si", 0.1223, 0.625, 0.2921], ["Ge", 0.3778, 0.875, 0.2921], ["Si", 0.6223, 0.125, 0.2921], ["Ge", 0.8778, 0.375, 0.2921], ["Si", 0.6223, 0.625, 0.2921], ["Ge", 0.8778, 0.875, 0.2921], ["Si", 0.0027, 0.0, 0.2503], ["Ge", 0.2472, 0.25, 0.2503], ["Si", 0.0027, 0.5, 0.2503], ["Ge", 0.2472, 0.75, 0.2503], ["Si", 0.5027, 0.0, 0.2503], ["Ge", 0.7472, 0.25, 0.2503], ["Si", 0.5027, 0.5, 0.2503], ["Ge", 0.7472, 0.75, 0.2503], ["Si", 0.1223, 0.375, 0.2086], ["Ge", 0.3778, 0.125, 0.2086], ["Si", 0.1223, 0.875, 0.2086], ["Ge", 0.3778, 0.625, 0.2086], ["Si", 0.6223, 0.375, 0.2086], ["Ge", 0.8778, 0.125, 0.2086], ["Si", 0.6223, 0.875, 0.2086], ["Ge", 0.8778, 0.625, 0.2086], ["Si", 0.0027, 0.25, 0.1669], ["Ge", 0.2472, 0.0, 0.1669], ["Si", 0.0027, 0.75, 0.1669], ["Ge", 0.2472, 0.5, 0.1669], ["Si", 0.5027, 0.25, 0.1669], ["Ge", 0.7472, 0.0, 0.1669], ["Si", 0.5027, 0.75, 0.1669], ["Ge", 0.7472, 0.5, 0.1669], ["Si", 0.1223, 0.125, 0.1252], ["Ge", 0.3778, 0.375, 0.1252], ["Si", 0.1223, 0.625, 0.1252], ["Ge", 0.3778, 0.875, 0.1252], ["Si", 0.6223, 0.125, 0.1252], ["Ge", 0.8778, 0.375, 0.1252], ["Si", 0.6223, 0.625, 0.1252], ["Ge", 0.8778, 0.875, 0.1252], ["Si", 0.9971, 0.9993, 0.0844], ["Ge", 0.245, 0.2502, 0.0831], ["Si", 0.0028, 0.4974, 0.0835], ["Ge", 0.2531, 0.7472, 0.082], ["Si", 0.4988, 0.997, 0.0844], ["Ge", 0.7451, 0.2578, 0.084], ["Si", 0.5016, 0.5059, 0.0805], ["Ge", 0.7453, 0.7554, 0.0836], ["Si", 0.1212, 0.3734, 0.0401], ["Ge", 0.3733, 0.1182, 0.0428], ["Si", 0.113, 0.8672, 0.0445], ["Ge", 0.3862, 0.6341, 0.0344], ["Si", 0.6264, 0.3827, 0.0386], ["Ge", 0.8697, 0.1253, 0.0443], ["Si", 0.6199, 0.8817, 0.041], ["Ge", 0.8787, 0.628, 0.0449], ["Si", 0.0096, 0.2268, 0.0032], ["Ge", 0.2186, 0.0054, 0.0025], ["Si", 0.025, 0.7164, 0.0022], ["Ge", 0.2316, 0.5159, 0.9978], ["Si", 0.5202, 0.2262, 0.0064], ["Ge", 0.689, 0.0622, 0.0068], ["Si", 0.5358, 0.7511, 0.9914], ["Ge", 0.7464, 0.533, 0.9963], ["N", 0.4477, 0.8155, 0.6752], ["O", 0.093, 0.8985, 0.5901], ["Mg", 0.4664, 0.5836, 0.5306], ["Mg", 0.2646, 0.4759, 0.671], ["O", 0.7322, 0.06, 0.8732], ["O", 0.959, 0.8645, 0.7502], ["Mg", 0.0602, 0.3291, 0.6661], ["O", 0.7267, 0.2027, 0.6765], ["Mg", 0.9772, 0.3836, 0.5003], ["O", 0.1224, 0.4179, 0.7109], ["O", 0.7163, 0.5423, 0.6211], ["Mg", 0.2877, 0.5075, 0.5871], ["Mg", 0.2537, 0.1877, 0.5313], ["O", 0.4621, 0.1012, 0.8149], ["O", 0.5009, 0.8283, 0.952], ["Mg", 0.8643, 0.2123, 0.8339], ["Mg", 0.0248, 0.0115, 0.6318], ["O", 0.7705, 0.8083, 0.5787], ["Mg", 0.9665, 0.0901, 0.555], ["O", 0.9282, 0.0484, 0.8181], ["O", 0.5764, 0.3436, 0.7378], ["O", 0.0013, 0.3028, 0.8062], ["Mg", 0.9465, 0.6283, 0.9186], ["N", 0.7013, 0.3, 0.8224], ["Mg", 0.1196, 0.2614, 0.8606], ["Mg", 0.2367, 0.9954, 0.5845], ["Mg", 0.7162, 0.9706, 0.6021], ["Mg", 0.7081, 0.8199, 0.5208], ["Mg", 0.2652, 0.393, 0.7481], ["Mg", 0.8146, 0.1504, 0.9171], ["O", 0.3112, 0.024, 0.5271], ["Mg", 0.7731, 0.404, 0.5867], ["Mg", 0.5955, 0.1896, 0.6397], ["Mg", 0.2401, 0.9653, 0.478], ["O", 0.3137, 0.2298, 0.7328], ["O", 0.6068, 0.9528, 0.5182], ["Mg", 0.8489, 0.8957, 0.9448], ["Mg", 0.8505, 0.7847, 0.6416], ["Mg", 0.4352, 0.9822, 0.6411], ["Mg", 0.0644, 0.1362, 0.9257], ["Mg", 0.3033, 0.4594, 0.8354], ["Mg", 0.7948, 0.4791, 0.8252], ["Mg", 0.9757, 0.0296, 0.7161], ["O", 0.9097, 0.5066, 0.8747], ["O", 0.3419, 0.5449, 0.7215], ["O", 0.5153, 0.0858, 0.6873], ["Mg", 0.6944, 0.0235, 0.699], ["O", 0.8701, 0.6518, 0.6866], ["O", 0.9263, 0.2164, 0.516], ["O", 0.7638, 0.826, 0.9005], ["N", 0.8229, 0.4589, 0.5298], ["O", 0.7345, 0.0263, 0.9557], ["O", 0.6344, 0.6443, 0.7381], ["O", 0.4889, 0.4562, 0.4668], ["Mg", 0.4582, 0.2788, 0.4761], ["Mg", 0.2219, 0.7612, 0.8535], ["O", 0.6322, 0.9024, 0.7397], ["Mg", 0.1103, 0.7539, 0.6259], ["Mg", 0.5501, 0.4558, 0.6251], ["Mg", 0.8691, 0.1979, 0.6443], ["Mg", 0.1522, 0.6441, 0.4976], ["Mg", 0.9636, 0.5674, 0.554], ["O", 0.1334, 0.052, 0.7458], ["O", 0.0697, 0.5213, 0.4595], ["O", 0.1346, 0.7522, 0.8032], ["O", 0.8677, 0.0676, 0.6032], ["N", 0.3546, 0.3243, 0.5591], ["O", 0.6472, 0.6014, 0.4358], ["N", 0.2716, 0.2734, 0.4745], ["O", 0.966, 0.6619, 0.6057], ["Mg", 0.2553, 0.4153, 0.5133], ["Mg", 0.4616, 0.2522, 0.7041], ["O", 0.2211, 0.1851, 0.9051], ["O", 0.6302, 0.3165, 0.6004], ["Mg", 0.8834, 0.5426, 0.6414], ["Mg", 0.6238, 0.394, 0.8746], ["Mg", 0.1663, 0.8809, 0.7607], ["Mg", 0.0237, 0.421, 0.7616], ["Mg", 0.702, 0.7296, 0.8577], ["Mg", 0.2165, 0.5684, 0.9072], ["O", 0.234, 0.9344, 0.955], ["Mg", 0.0638, 0.1336, 0.7934], ["O", 0.1807, 0.792, 0.4633], ["Mg", 0.3116, 0.1072, 0.7772], ["O", 0.9295, 0.9338, 0.4366], ["N", 0.8867, 0.3758, 0.4401], ["O", 0.7998, 0.8137, 0.8144], ["O", 0.2139, 0.1631, 0.822], ["N", 0.1172, 0.0828, 0.4415], ["Mg", 0.5234, 0.2452, 0.5624], ["O", 0.3128, 0.9112, 0.8656], ["O", 0.2542, 0.638, 0.6367], ["Mg", 0.402, 0.7352, 0.6202], ["O", 0.9529, 0.2302, 0.8864], ["Mg", 0.7346, 0.5769, 0.4941], ["O", 0.9277, 0.9519, 0.5187], ["Mg", 0.3103, 0.2595, 0.6177], ["N", 0.117, 0.6183, 0.9804], ["Mg", 0.3171, 0.7075, 0.6944], ["O", 0.8356, 0.5188, 0.9533], ["O", 0.816, 0.0877, 0.7391], ["O", 0.7676, 0.1618, 0.4571], ["O", 0.2865, 0.4674, 0.9507], ["O", 0.4551, 0.2595, 0.9649], ["Mg", 0.3789, 0.9249, 0.9207], ["Mg", 0.9552, 0.7373, 0.7947], ["Mg", 0.6476, 0.7782, 0.7791], ["O", 0.3445, 0.9289, 0.7667], ["Mg", 0.2016, 0.1279, 0.6947], ["O", 0.4759, 0.5904, 0.5923], ["Mg", 0.8739, 0.3774, 0.9172], ["O", 0.9244, 0.3694, 0.6229], ["O", 0.3625, 0.9112, 0.4342], ["Mg", 0.0726, 0.3239, 0.5845], ["Mg", 0.1994, 0.6306, 0.7654], ["Mg", 0.4625, 0.9386, 0.7233], ["Mg", 0.9212, 0.0809, 0.477], ["Mg", 0.6339, 0.9508, 0.9102], ["O", 0.5014, 0.106, 0.4477], ["O", 0.4444, 0.4756, 0.7984], ["Mg", 0.542, 0.329, 0.7956], ["O", 0.0929, 0.4417, 0.5413], ["O", 0.4911, 0.0533, 0.9027], ["O", 0.1784, 0.4765, 0.7913], ["Mg", 0.5485, 0.2127, 0.9194], ["Mg", 0.6124, 0.1385, 0.8414], ["O", 0.7069, 0.2939, 0.9164], ["O", 0.6361, 0.6475, 0.9821], ["Mg", 0.8009, 0.5918, 0.7358], ["O", 0.0063, 0.7061, 0.5213], ["O", 0.3787, 0.8837, 0.5924], ["O", 0.1858, 0.3854, 0.6264], ["N", 0.911, 0.5557, 0.7819], ["Mg", 0.8339, 0.9589, 0.7781], ["O", 0.1096, 0.1235, 0.9878], ["O", 0.793, 0.7464, 0.4708], ["Mg", 0.9586, 0.8191, 0.4798], ["O", 0.6521, 0.5595, 0.8533], ["O", 0.5973, 0.2404, 0.5104], ["O", 0.7182, 0.8921, 0.6576], ["O", 0.5458, 0.7801, 0.8265], ["Mg", 0.6308, 0.0863, 0.4851], ["O", 0.4596, 0.3197, 0.8802], ["Mg", 0.4303, 0.9158, 0.8194], ["O", 0.6183, 0.665, 0.5261], ["Mg", 0.4888, 0.6147, 0.8373], ["Mg", 0.4684, 0.9697, 0.5521], ["O", 0.1024, 0.7085, 0.8959], ["O", 0.9432, 0.2583, 0.9617], ["O", 0.1731, 0.4254, 0.8734], ["O", 0.0007, 0.8619, 0.6621], ["O", 0.3299, 0.6189, 0.8621], ["Mg", 0.0939, 0.8559, 0.9277], ["O", 0.5543, 0.0706, 0.5972], ["O", 0.1247, 0.1564, 0.5711], ["O", 0.9574, 0.7778, 0.9634], ["Mg", 0.865, 0.9471, 0.862], ["Mg", 0.3234, 0.3205, 0.9215], ["Mg", 0.6583, 0.6603, 0.5835], ["O", 0.2882, 0.092, 0.6394], ["Mg", 0.6195, 0.7799, 0.6934], ["Mg", 0.9554, 0.8244, 0.5622], ["Mg", 0.0424, 0.4818, 0.8361], ["N", 0.0283, 0.1521, 0.6718], ["O", 0.4271, 0.3599, 0.6564], ["O", 0.2938, 0.5819, 0.5265], ["Mg", 0.7652, 0.293, 0.5058], ["O", 0.1696, 0.7408, 0.7213], ["Mg", 0.5084, 0.5175, 0.7428], ["Mg", 0.0013, 0.7568, 0.7076], ["O", 0.9729, 0.9832, 0.9147], ["Mg", 0.7272, 0.242, 0.7351], ["Mg", 0.3334, 0.1088, 0.8638]]}, "definitions": "The barrier for holes is the channel's valence edge less the insulator's, and that for electrons is the insulator's conduction edge less the channel's. By our own rule, the glass's valence edge passes over one filled level for every 20 anions, which in oxides usually puts it 0.2 to 0.7 eV under the highest, and with nitrogen can put it further. Its conduction edge passes over up to as many empty levels that are spread over fewer than ten atoms.", "run_times": ["r²SCAN and HSE06 on the channel's crystal in our DFT code (8 atoms): 40 s on 16 vCPUs (AMD EPYC).", "melt, quench and vibrations of the glass with PET-MAD, 6 runs (133 atoms): 2,557 to 3,021 s each on 4 vCPUs (AMD EPYC).", "r²SCAN relaxation of the glass in our DFT code, 6 runs (133 atoms): 213 to 528 s each on 16 vCPUs (AMD EPYC).", "levels of the glass in our DFT code, once with HSE06 and twice with dielectric-dependent PBE0, 6 runs (133 atoms): 305 to 602 s each on 16 vCPUs (AMD EPYC).", "melt and quench of the insulator on the channel with PET-MAD, 10 runs (261 atoms): 1,072 to 2,346 s each on 16 vCPUs (AMD EPYC, Intel Xeon).", "r²SCAN relaxation of the stack in our DFT code, 10 runs (261 atoms): 134 to 624 s each on 16 vCPUs (AMD EPYC, Intel Xeon)."]}